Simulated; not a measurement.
{"formula": "Mg7Bi", "space_group": "P-6m2", "property": "electric field gradients and quadrupole couplings", "method": {"name": "r²SCAN", "program": "dft", "known_error": "In our tests on 74 crystals, 83 quadrupole couplings of various elements lay typically 10% from the measured ones, and within 25% four times in five, though small ones can be far off."}, "notes": ["The gradients are for atoms at rest. Vzz is the tensor's principal value of largest size. A coupling is the size of eQVzz/h, for the isotope's tabulated quadrupole moment Q (Stone, IAEA, INDC(NDS)-0833, 2021, and for Bi arXiv:2503.19488). A site's number counts its element's sites in the structure's order. The gradients are calculated with harder PAW data than usual, which can change the gradients at elements other than Bi by about a tenth.", "Spin–orbit coupling is left out, which can move the gradients at and beside Bi. In our tests it moved some heavy elements' by next to nothing, and Bi's in Bi₂Se₃ by over half."], "caution": "Some of these results are doubtful; see the notes after them.", "values": {"sites": {"Mg1": {"Vzz_1e21_V_per_m2": -0.06, "asymmetry": 0.0, "isotope": "25Mg", "quadrupole_coupling_size_MHz": 0.303, "highest_NQR_line_MHz": 0.091}, "Mg2": {"Vzz_1e21_V_per_m2": -0.57, "asymmetry": 0.54, "isotope": "25Mg", "quadrupole_coupling_size_MHz": 2.75, "highest_NQR_line_MHz": 0.785}, "Mg3": {"Vzz_1e21_V_per_m2": 0.9, "asymmetry": 0.14, "isotope": "25Mg", "quadrupole_coupling_size_MHz": 4.32, "highest_NQR_line_MHz": 1.29}, "Bi": {"Vzz_1e21_V_per_m2": 14.4, "asymmetry": 0.0, "Vzz_axis": "along c", "isotope": "209Bi", "quadrupole_coupling_size_MHz": 147, "highest_NQR_line_MHz": 24.5}}}, "structure": {"cell": {"a": 6.429, "c": 5.224}, "sites": [["Mg", "1a", 0, 0, 0], ["Mg", "3j", 0.5053, 0.4947, 0], ["Mg", "3k", 0.8342, 0.1658, 0.5], ["Bi", "1d", "1/3", "2/3", 0.5]], "relaxed_in": "r²SCAN", "starting_structure": "a calculated one from the Materials Project"}, "ground_state": {"method": "r²SCAN", "program": "dft", "energy_above_hull_meV_per_atom": 67, "magnetic_order": "none"}, "notes_on_the_results": {"notes": ["At Bi, a coarser mesh of k-points changes the gradient by 16%.", "By Löwdin's projections, Bi's p orbital along the axis of Vzz holds 1.50 electrons, and the two across it 1.56 each on average. These counts move charge from anions to cations, so they compare only between sites with like neighbours, and to about 0.03 electron. In our tests an imbalance of under 0.2 electron followed the gradient poorly.", "At Mg1, Mg2 and Mg3, a coarser mesh of k-points may change the gradient by up to a quarter, or by 0.04 × 10²¹ V/m² where it is small."]}, "run_times": {"this_property": ["r²SCAN single point with electric field gradients (8 atoms, 2,704 k-points, 800 eV cutoff): 53 s on 16 vCPUs (Intel Xeon).", "r²SCAN single point with electric field gradients (8 atoms, 1,200 k-points, 800 eV cutoff): 41 s on 4 vCPUs (AMD EPYC).", "r²SCAN single point (8 atoms, 640 k-points): 34 s on 4 vCPUs (Intel Xeon).", "Together these used 19 vCPU-minutes."]}}